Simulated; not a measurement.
{"formula": "CaFe4O6", "space_group": "Cmcm", "property": "Bader charges", "method": {"name": "r²SCAN+U (U = 2.5 eV on Fe), with Bader's analysis of the density", "program": "our DFT code", "known_error": "In our tests on over 100 crystals, our DFT code's and VASP's mean charges of an element differed by 0.01 e in the median, and by about 0.3 e at most, in perchlorates, where our DFT code's match a calculation with all the electrons."}, "notes": ["Sites are numbered by element in the order of the structure's list, and are given only where an element's atoms differ by 0.05 e or more.", "A Bader charge is not an oxidation state: in a salt it's usually smaller, and in an alloy it also counts how the atoms share the space.", "Our own script averages the atoms' charges, and gives any maximum of the density on a bond between two like atoms of a non-metal or metalloid to those atoms.", "The remaining notes are on the crystal's structure and ground state.", "In our tests on oxides, the gap in r²SCAN with a U missed measured ones by 0.5 eV on average, and was about as often too wide as too narrow.", "r²SCAN+U can choose the wrong magnetic order, or give one to a crystal that really has none."], "caution": "The crystal's structure or ground state is in some doubt; see the notes after the results.", "structure": {"cell": {"a": 3.057, "b": 10.132, "c": 15.07}, "sites": [["Ca", "4c", 0, 0.163, 0.25], ["Fe", "8f", 0, 0.0905, 0.633], ["Fe", "8f", 0, 0.3609, 0.5439], ["O", "4a", 0, 0, 0], ["O", "4c", 0, 0.8326, 0.25], ["O", "8f", 0, 0.2888, 0.085], ["O", "8f", 0, 0.4591, 0.657]], "relaxed_in": "r²SCAN+U (U = 2.5 eV on Fe)", "starting_structure": "a measured one from the Crystallography Open Database"}, "values": {"mean_charges_e": {"Ca": 1.58, "Fe": 1.65, "O": -1.36}, "charges_of_unlike_sites_e": {"Fe1": 1.87, "Fe2": 1.44, "O1": -1.39, "O2": -1.31, "O3": -1.39, "O4": -1.36}, "mean_basin_volumes_Å3": {"Ca": 10.9, "Fe": 8.4, "O": 12.0}}, "ground_state": {"method": "r²SCAN+U", "program": "our DFT code", "energy_above_hull_meV_per_atom": 22, "magnetic_order": "antiferromagnetic"}, "notes_on_the_results": {"notes": ["The remaining notes are on the crystal's structure and ground state.", "The lowest calculated mixture of competing phases rests on the fitted energy of Fe, with which that metal's compounds are usually off by 0.1 eV for each of its atoms, and seldom by over 0.3. Alloys and other metal-rich compounds of Fe are left out in r²SCAN+U, and one of them might lower the mixture.", "In its magnetic order, a distortion shifts atoms by up to 0.02 Å, which is averaged out in the structure that is given."]}, "run_times": {"this_property": ["Our DFT code, r²SCAN+U single point with Bader charges (44 atoms, 80 k-points, spin-polarised): 2.4 min on 16 vCPUs (AMD EPYC)."]}}